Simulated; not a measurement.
{"formula": "YbB6", "space_group": "Pm-3m", "property": "Seebeck coefficient against doping and temperature", "of": {"carriers": "holes"}, "method": {"name": "Boltzmann equation at a constant relaxation time, on HSE06's bands with spin–orbit coupling", "program": "The DFT code and BoltzTraP2 26.3.1", "known_error": "In our tests on five undoped semimetals at 300 K, it had the wrong sign in two, and missed the measured coefficients by 8 to 79 μV/K, while it gave another, Fe₂VAl, a false gap of about 1 eV. In later tests with the DFT code on ScAs and WSi₂, whose bands overlap by over 1 eV, it had the right signs, and missed their small coefficients by up to 7 μV/K. In our tests on 16 doped crystals with gaps under 1 eV in r²SCAN, it missed 66 measured coefficients by 20 μV/K in the median, and nine in ten by under 70. Our tests had bands that were fitted to HSE06's levels at fewer k-points."}, "notes": ["The undoped values hang on the gap, and the coefficient above all on the assumption that electrons and holes have the same relaxation time.", "Each mass is that of one parabolic band with as many holes and the same conductivity or Seebeck coefficient. Those are of the holes alone, and count the undoped crystal's own among them.", "While one sign of carrier conducts, the coefficient depends on how the relaxation time changes with energy, and not on its length. The second set of values has scattering in proportion to the density of states, which in doped crystals missed measurements by more, nearly always falling short, and sometimes had the wrong sign.", "Doping only moves the Fermi level in the static crystal's bands, which is crude at 10²¹ per cm³. Phonon drag and polarons are left out, and whether the crystal can be so doped or so heated isn't calculated.", "The remaining notes are on the crystal's structure and ground state.", "r²SCAN binds trivalent Yb too weakly, by about 0.6 eV for each Yb atom beyond its usual error, and divalent YbCl₂ by 0.4, in our tests against measurement. It also puts Yb's filled 4f levels too high, which narrows the gap of a compound of divalent Yb or closes it."], "caution": "Some of these results are doubtful; see the notes after them.", "structure": {"cell": {"a": 4.111}, "sites": [["Yb", "1a", 0, 0, 0], ["B", "6f", 0.2006, 0.5, 0.5]], "relaxed_in": "r²SCAN", "starting_structure": "a calculated one from the Materials Project"}, "values": {"net_doping_per_cm3": [1e+18, 1e+19, 1e+20, 1e+21], "seebeck_coefficient_microvolt_per_K": {"300 K": [-37, -28, 57, 23], "600 K": [-54, -53, -38, 34], "900 K": [-74, -74, -72, -37]}, "seebeck_coefficient_with_scattering_by_density_of_states_microvolt_per_K": {"300 K": [-125, -120, -51, -15], "600 K": [-143, -144, -146, -90], "900 K": [-119, -120, -126, -158]}, "conductivity_over_relaxation_time_1e18_per_ohm_m_s": {"300 K": [13, 13, 14, 40], "600 K": [28, 27, 26, 30], "900 K": [42, 42, 40, 32]}, "undoped_seebeck_coefficient_microvolt_per_K": {"300 K": -38, "600 K": -54, "900 K": -74}, "undoped_seebeck_coefficient_with_scattering_by_density_of_states_microvolt_per_K": {"300 K": -125, "600 K": -143, "900 K": -119}, "undoped_conductivity_over_relaxation_time_1e18_per_ohm_m_s": {"300 K": 13, "600 K": 28, "900 K": 42}, "undoped_carriers_of_each_sign_per_cm3": {"300 K": 5.8e+19, "600 K": 1.8e+20, "900 K": 3.4e+20}, "fermi_level_below_the_valence_band_top_eV": {"300 K": [-0.02, -0.02, 0.0, 0.11], "600 K": [-0.05, -0.05, -0.03, 0.06], "900 K": [-0.11, -0.1, -0.09, -0.01]}, "conductivity_mass_in_electron_masses": {"300 K": [0.36, 0.36, 0.37, 0.7], "600 K": [0.73, 0.73, 0.75, 1.1], "900 K": [1.7, 1.7, 1.8, 2.2]}, "seebeck_mass_in_electron_masses": {"300 K": [2.4, 2.4, 2.3, 0.81], "600 K": [2.0, 2.0, 1.9, 1.5], "900 K": [2.2, 2.2, 2.2, 2.0]}, "highest_power_factor_over_relaxation_time_1e10_W_per_m_K2_s": {"300 K": 17, "600 K": 3.4}, "doping_at_that_power_factor_per_cm3": {"300 K": 3e+20, "600 K": 1e+21}, "seebeck_coefficient_at_that_power_factor_microvolt_per_K": {"300 K": 87, "600 K": 34}, "gap_of_these_bands_eV": 0.02}, "ground_state": {"method": "r²SCAN", "program": "dft", "energy_above_hull_meV_per_atom": 0, "magnetic_order": "none"}, "notes_on_the_results": {"notes": ["HSE06's levels were calculated at every k-point. A rough fit to them, from r²SCAN's bands, served only to choose the first of those k-points.", "The bands have a gap of 0.02 eV, against a gap of 0.03 eV in r²SCAN with spin–orbit coupling. A narrow gap or an overlap can change much with the method, and these results with it. HSE06 places f bands only roughly, so these results would be unreliable if the narrow f bands of Yb lay near a band edge, which this calculation doesn't tell.", "Within 0.3 eV of their top, the valence bands have maxima at a point near k = (0.35, 0, 0) (6 valleys). Here k is in the reciprocal axes of the conventional cell. Valleys with a barrier of under 15 meV between them count as one. Where two bands cross, the interpolation can make the crossing look like a valley.", "The sums count the calculated bands' states within 1.2 eV of the band edges, with BoltzTraP2's limit on the Fermi function's argument (fd._FD_XMAX) set to 60. For the second set, our script finds the mean squared velocity at each energy in bins of 0.005 meV, on up to eight randomly shifted k-meshes.", "BoltzTraP2 interpolated the bands from 263 k-points that symmetry leaves distinct, and misses further points near the edges by about 1 meV. As a check, the sums were repeated with those further points in the interpolation, and on a coarser mesh of the interpolated bands, each time with other random shifts. That changes the given tables of Seebeck coefficients and conductivities by 1% or less, with a coefficient's size taken as at least 86 μV/K and at most 500.", "If the real crystal has a gap, even HSE06 may leave it too narrow or closed, since the structure was relaxed without one, which can move the bonds that set it.", "The undoped crystal's own electrons and holes change the coefficient by 10 μV/K or more up to 10²⁰ per cm³ at 300 K, up to 10²¹ at 600 K and up to 10²¹ at 900 K, and the second set's often at heavier doping and lower temperature too. Those values, of which some even have their sign reversed, hang on the gap, and on giving electrons and holes the same relaxation time.", "The highest power factor is sought among the dopings of 10¹⁷ to 10²¹ per cm³ that give the coefficient the carriers' own sign, and leave the Fermi level within 0.5 eV of the gap. At 600 K it is still rising at one of those limits. At 900 K there is no such doping. At 300 and 600 K its coefficient is under 100 μV/K in size, so the carriers' own conduction of heat would leave a poor thermoelectric.", "The remaining notes are on the crystal's structure and ground state.", "Spin–orbit coupling takes the ground state's density of states at the Fermi level from 0.25 to 0.50 per eV per atom."]}, "run_times": {"this_property": ["r²SCAN+SOC single point with band energies, 3 runs (7 atoms, 686 k-points): from 7 s (bands at 35 k-points) to 9 s (bands at 163 k-points) on 16 vCPUs (AMD EPYC), summing to 24 s.", "r²SCAN+SOC single point with band energies, 3 runs (7 atoms, 686 k-points): from 10 s to 13 s (both of those: bands at 10 k-points) on 4 vCPUs, summing to 33 s.", "Gaussian-process model of a hybrid's correction to the bands, 5 runs: 2 to 3 s each on 4 vCPUs (AMD EPYC), summing to 11 s.", "HSE06+SOC single point with band energies, 7 runs (7 atoms, 5×5×5 k-mesh, light settings): from 30 s (bands at 1 k-point) to 68 min (bands at 188 k-points) on 16 vCPUs, summing to 1.8 h.", "BoltzTraP2, band interpolation and Boltzmann transport, 3 runs (7 atoms, 8 bands): from 52 s to 82 s (both of those: 263 irreducible k-points) on 4 vCPUs (Intel Xeon), summing to 3.1 min.", "BoltzTraP2, band interpolation and search for valleys (7 atoms, 8 bands, 263 irreducible k-points): 35 s on 4 vCPUs (Intel Xeon).", "Together these used 29 vCPU-hours."]}}